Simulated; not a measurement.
{"formula": "Re2C", "space_group": "P6_3/mmc", "property": "a first look at the mean thermal expansion and, from orthorhombic up, each axis's", "method": {"name": "quasi-harmonic phonons in a learned potential, starting from the crystal as relaxed in r²SCAN", "program": "the learned potential PET-MAD", "settings": {"potential": "PET-MAD"}, "run_in": "PET-MAD", "by_quantity": ["bulk modulus: PET-MAD, Reuss's bound at 300 K, on a structure that the potential relaxed and DFT didn't", "Grüneisen parameter: PET-MAD, quasi-harmonic to first order, on a structure that the potential relaxed and DFT didn't, at 300 K", "heat capacity: PET-MAD, quasi-harmonic to first order, at constant pressure, on a structure that the potential relaxed and DFT didn't, at 300 K", "linear thermal expansion: PET-MAD, quasi-harmonic to first order, on a structure that the potential relaxed and DFT didn't, at 300 K; a mean over directions", "mean linear thermal expansion: PET-MAD, quasi-harmonic to first order, on a structure that the potential relaxed and DFT didn't; a mean over directions"], "in_general": "The potential, not DFT, relaxes the crystal, whose phonons are calculated with it pulled and pushed. Grüneisen's relation gives the expansion, at the volume of 0 K. A potential's phonons can change erratically with strain. Which axis expands most is often wrong. The potential gives the forces and stresses. Our own scripts relax the crystal and take its compliance and force constants by finite differences, phonopy interpolates those, and the scripts sum over the modes.", "caveats": ["This first-order formula was chosen here over the full quasi-harmonic one because it matched measured expansions better, and this crystal may have been among those compared."]}, "notes": ["Thermal expansion, quasi-harmonic to first order, in the learned potential PET-MAD, which learned r²SCAN. The potential itself relaxed the crystal, to 11.56 Å³ per atom, and every value here is for that structure, which DFT didn't relax. The phonons are on a dense mesh, with the crystal pulled and pushed a little. The axes are those of its cell in P6_3/mmc, with a = 2.85 and c = 9.84 Å. The values along them are very unsure: the length of our pulls alone can part two equivalent directions by 10 × 10⁻⁶/K, as it did when hcp Zr was treated as orthorhombic. It leaves out electrons, spins, defects, melting and other changes of phase, and any anharmonicity beyond the modes' shift with strain."], "values": {"mean_linear_thermal_expansion_at_300_K_by_a_learned_potential_in_10⁻⁶/K": 2.4, "mean_linear_thermal_expansion_from_300_to_1000_K_by_a_learned_potential_in_10⁻⁶/K": 2.9, "mean_Grüneisen_parameter_at_300_K_by_a_learned_potential": 0.91, "thermal_pressure_coefficient_at_300_K_by_a_learned_potential_in_MPa/K": 2.64, "Reuss_bulk_modulus_at_300_K_by_a_learned_potential_in_GPa": "359.5 (and 359.3 at 0 K without vibrations)", "heat_capacity_at_constant_pressure_at_300_K_by_a_learned_potential_in_J/(K·mol_of_atoms)": 20.3, "thermal_expansion_along_a_at_300_K_by_a_learned_potential_in_10⁻⁶/K": -1.1, "thermal_expansion_along_b_at_300_K_by_a_learned_potential_in_10⁻⁶/K": -1.1, "thermal_expansion_along_c_at_300_K_by_a_learned_potential_in_10⁻⁶/K": 9.5}, "structure": {"cell": {"a": 2.846, "c": 9.848}, "sites": [["Re", "4f", "1/3", "2/3", 0.6083], ["C", "2c", "1/3", "2/3", 0.25]], "relaxed_in": "r²SCAN", "starting_structure": "a calculated one from the Materials Project"}, "notes_on_the_results": {"notes": ["At 300 K the mean linear coefficient is 2.4 × 10⁻⁶/K: −1.1 across c and 9.5 along c. The mean coefficient is 1.1 at 100 K, 2.0 at 200 K, 2.7 at 400 K, 2.8 at 500 K, 3.0 at 700 K, 3.0 at 1000 K and 3.1 at 1300 K, and averages 2.9 from 300 to 1000 K. The modes and the stiffness are kept as at 0 K, so a real crystal's coefficient usually rises further when hot.", "At 300 K the coefficient is the mean Grüneisen parameter, 0.91, times the heat capacity, 2.90 J/(K cm³), over three times the bulk modulus, 359.4 GPa by Reuss's bound, all at the volume that zero-point motion gives at 0 K. The first two multiply to the thermal pressure coefficient, by which the pressure rises at fixed volume: 2.64 MPa/K.", "The lowest third of the modes, at 145 cm⁻¹ on average and with 99% of their kinetic energy on Re, have a Grüneisen parameter of 0.64, and add 0.7 × 10⁻⁶/K to the mean coefficient. For the middle third (203 cm⁻¹, 99% on Re) those are 1.04 and 1.1, and for the highest (577 cm⁻¹, 98% on C) 1.15 and 0.7.", "If the cell were held, the thermal pressure would grow by 0.87 across c and 6.69 along c, in MPa/K. The compliances that turn that into strain, at the volume of 0 K, are S₁₁ + S₁₂ = 1.30, S₁₃ = −0.33 and S₃₃ = 1.51 per TPa.", "Zero-point motion changes the static crystal's volume by +0.23%, and warming to 300 K by a further +0.13%. That takes the bulk modulus from the static crystal's 359.3 GPa to 359.5. The heat capacity at 300 K is 20.2 J/(K·mol of atoms) at constant volume, and 20.3 at constant pressure."], "on_the_method": {"caveats": ["The phonons are on a dense mesh, with the crystal pulled and pushed a little. The axes are those of its cell in P6_3/mmc, with a = 2.85 and c = 9.84 Å. The values along them are very unsure: the length of our pulls alone can part two equivalent directions by 10 × 10⁻⁶/K, as it did when hcp Zr was treated as orthorhombic. It leaves out electrons, spins, defects, melting and other changes of phase, and any anharmonicity beyond the modes' shift with strain."]}}, "run_times": {"this_calculation": ["The learned potential PET-MAD, relaxation (6 atoms): 16 s on 4 vCPUs (AMD EPYC).", "The learned potential PET-MAD, relaxation, and quasi-harmonic phonons in supercells (6-atom unit cell): 2.0 min on 4 vCPUs (AMD EPYC).", "Together these used 9.3 vCPU-minutes."]}}